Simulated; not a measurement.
{"formula": "SrYO(BO3)", "space_group": "Pnma", "property": "relaxed structure and formation energy", "method": {"name": "r²SCAN", "program": "dft", "known_error": "On oxides and halides in our tests, it missed measured formation enthalpies by 0.07 eV per atom and volumes by 1% on average. Its competing phases and elements may have used any of our builds. Put on one zero, their energies agreed within 0.13 meV per atom in nine of ten, but about one magnetic run in fifty ended in another state."}, "notes": ["A learned potential took the relaxation's first steps, and DFT finished it. No distortion of lower symmetry was looked for, except any that an order of spins or orbitals brings, so the crystal may be unstable against one.", "The hull is built from a list of measured and predicted phases of these elements, in the same method. Most of those were relaxed by a learned potential and then loosely by DFT, which in a few left the potential's cell as it was.", "In our tests the cohesive energies of 22 transition metals missed by 0.4 eV per atom on average, and a compound carries its elements' errors in proportion.", "A label such as O1 counts that element's sites, in the structure's order.", "Our list of phases has no other structure of this formula, so none was compared.", "The gap in r²SCAN is typically 20 to 30% too narrow, by our tests."], "structure": {"cell": {"a": 10.925, "b": 3.643, "c": 9.628}, "sites": [["Sr", "4c", 0.0843, 0.25, 0.1561], ["Y", "4c", 0.1097, 0.25, 0.5828], ["B", "4c", 0.2059, 0.25, 0.8645], ["O", "4c", 0.0019, 0.25, 0.3855], ["O", "4c", 0.0786, 0.25, 0.8605], ["O", "4c", 0.2655, 0.25, 0.9907], ["O", "4c", 0.2701, 0.25, 0.7406]], "relaxed_in": "r²SCAN", "before_relaxation": {"source": "a guess, made by putting other elements into another crystal's structure, and relaxing or resizing it with learned potentials", "space_group": "Pnma", "cell": {"a": 10.886, "b": 3.654, "c": 9.63}, "sites": [["Sr", "4c", 0.0841, 0.25, 0.1556], ["Y", "4c", 0.1099, 0.25, 0.5827], ["B", "4c", 0.2059, 0.25, 0.8638], ["O", "4c", 0.0013, 0.25, 0.3856], ["O", "4c", 0.0784, 0.25, 0.8587], ["O", "4c", 0.2652, 0.25, 0.9902], ["O", "4c", 0.2708, 0.25, 0.7402]]}}, "values": {"formation_energy_eV_per_atom": -3.35, "energy_above_hull_meV_per_atom": 0, "cohesive_energy_eV_per_atom": 6.7, "band_gap_eV": 4.8, "gap_is_direct": true, "least_direct_gap_eV": 4.8, "density_g_per_cm3": 4.36, "volume_Å3_per_atom": 13.69, "magnetic_order": "none", "dimensions_of_bonding": 3, "is_polar": false, "nearest_neighbours_Å": {"B–O": 1.38, "Y–O": 2.21, "Sr–O": 2.39}, "neighbours": {"Sr": "7 O at 2.39 to 2.85 Å", "Y": "7 O at 2.21 to 2.70 Å", "B": "3 O (2 at 1.38 and 1 at 1.39 Å)", "O1": "3 Y (2 at 2.21 and 1 at 2.23 Å) and 1 Sr at 2.39 Å", "O2": "1 B at 1.39 Å, 3 Sr (2 at 2.55 and 1 at 2.85 Å) and 1 Y at 2.70 Å", "O3": "1 B at 1.38 Å, 2 Y at 2.44 Å and 1 Sr at 2.54 Å", "O4": "1 B at 1.38 Å, 1 Y at 2.32 Å and 2 Sr at 2.55 Å"}, "shortest_distances_of_other_pairs_Å": {"Y–B": 2.91, "Sr–B": 3.11, "Y–Y": 3.41, "Sr–Sr": 3.64, "Sr–Y": 3.76}, "lowest_mixture_of_other_formulas": [{"formula": "Sr3(BO3)2", "space_group": "R-3c", "share_of_atoms": 0.524, "formation_energy_eV_per_atom": -3.097, "structure_is_from": "the Materials Project"}, {"formula": "Y2O3", "space_group": "Ia-3", "share_of_atoms": 0.238, "formation_energy_eV_per_atom": -3.871, "structure_is_from": "the Materials Project"}, {"formula": "YBO3", "space_group": "Cmcm", "share_of_atoms": 0.238, "formation_energy_eV_per_atom": -3.377, "structure_is_from": "the Materials Project"}], "energy_above_that_mixture_meV_per_atom": -2}, "notes_on_the_results": {"notes": ["Through its 7 O, Sr shares edges with 4 Sr, 4 Y and 1 B, and corners with 2 Y and 4 B. Through its 7 O, Y shares edges with 4 Sr, 4 Y and 1 B, and corners with 2 Sr and 2 B. Through its 3 O, B shares edges with 1 Sr and 1 Y, and corners with 4 Sr and 2 Y.", "The formation energy is relative to fcc Sr (ferromagnetic in r²SCAN, unlike the real metal; the moments lower that metal by about 8 meV per Sr atom), hcp Y (ferromagnetic in r²SCAN, unlike the real metal; the moments lower that metal by about 40 meV per Y atom), α-rhombohedral B and O₂ molecules.", "The relaxed crystal is itself among the listed phases, one built by analogy with a form of CaYBO₄.", "No moments survive from a start with parallel spins.", "The band gap is direct, at Γ."]}, "run_times": {"relaxation_and_ground_state": ["The learned potential PET-MAD, first guess at the structure, which DFT may not use (28 atoms): 18 s on 4 vCPUs (AMD EPYC).", "r²SCAN single point (28 atoms, 32 k-points, spin-polarised): 30 s on 4 vCPUs (AMD EPYC).", "r²SCAN single point (28 atoms, 96 k-points): 13 s on 16 vCPUs (AMD EPYC).", "r²SCAN relaxation (28 atoms, 32 k-points, 6 steps): 11 s on 16 vCPUs (AMD EPYC).", "r²SCAN single point with band energies (28 atoms, 32 k-points, bands at 66 k-points): 14 s on 16 vCPUs (AMD EPYC).", "r²SCAN single point with band energies, 2 runs (28 atoms, 32 k-points): 16 s (bands at 4 k-points) and 18 s (bands at 7 k-points) on 4 vCPUs (AMD EPYC).", "Together these used 16 vCPU-minutes."]}}